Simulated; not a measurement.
{"formula": "YIn2AlS6", "space_group": "C2/c", "property": "spin–orbit splittings at the band edges", "method": {"name": "r²SCAN with spin–orbit coupling", "program": "dft", "known_error": "In our tests on 11 semiconductors with no atom heavier than tellurium, r²SCAN's split-off energies were typically 5% under the measured ones (in Carrier and Wei, arXiv:cond-mat/0403409), while its gaps are usually too narrow, and its spin splittings have had only one test against measurement (Sakano et al., arXiv:1205.3005)."}, "notes": ["The bands, and so the gap, were made self-consistent with spin–orbit coupling, with no atom moved.", "The crystal has an inversion, which with time reversal keeps every level twofold, so no band's spins are split.", "Coordinates of k are in the reciprocal axes of the conventional cell.", "The remaining notes are on the crystal's structure and ground state.", "The gap in r²SCAN+rVV10 is typically 20 to 30% too narrow, by our tests."], "values": {"r²SCAN_gap_without_the_coupling_eV": 2.15, "r²SCAN_gap_with_the_coupling_eV": 2.15, "valence_top_at": "Γ", "conduction_bottom_at": "zone-boundary point k = (0, 1, 0)", "valence_spin_splitting_meV": 0, "valence_spin_splitting_coefficient_α_eV_Å": 0, "conduction_spin_splitting_meV": 0, "conduction_spin_splitting_coefficient_α_eV_Å": 0}, "structure": {"cell": {"a": 11.855, "b": 13.135, "c": 6.74, "beta": 111.67}, "sites": [["Y", "4e", 0, 0.0985, 0.25], ["In", "8f", 0.1224, 0.4131, 0.1566], ["Al", "4e", 0, 0.8272, 0.25], ["S", "8f", 0.1215, 0.2287, 0.0741], ["S", "8f", 0.1192, 0.411, 0.526], ["S", "8f", 0.1295, 0.0659, 0.6726]], "relaxed_in": "r²SCAN+rVV10", "starting_structure": "a calculated one from the Alexandria database"}, "ground_state": {"method": "r²SCAN+rVV10", "program": "dft", "energy_above_hull_meV_per_atom": 91, "magnetic_order": "none"}, "notes_on_the_results": {"notes": ["Without the coupling, neither edge is a threefold level that lies clear of the other bands, so no split-off energy is given."]}, "run_times": {"this_property": ["r²SCAN single point (20 atoms, 24 k-points): 15 s on 4 vCPUs (AMD EPYC).", "r²SCAN single point (20 atoms, 90 k-points): 8 s on 16 vCPUs (AMD EPYC).", "r²SCAN single point with band energies, 2 runs (20 atoms, 24 k-points): 8 s (bands at 20 k-points) and 12 s (bands at 68 k-points) on 16 vCPUs (AMD EPYC).", "r²SCAN+SOC single point with band energies (20 atoms, 24 k-points, with a search for the band edges over many further k-points): 19 s on 16 vCPUs (AMD EPYC).", "Together these used 14 vCPU-minutes."]}}